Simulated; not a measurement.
{"guest": "F", "face": "RhAl(110)", "about": "F on the face and between the atoms under it. That bears on whether it gathers at the face of a growing film of RhAl, or is buried in it. The face was cut from the crystal with a = 2.99 Å, with Al and Rh outermost.", "coverage": "8 F atoms in the cell, or 10.6 on each nm². One goes under the face while the others stay on their sites.", "method": "Plane-wave PAW DFT in VASP 6.6.1, with its usual datasets at 450 eV. rev-vdW-DF2 made the structures, from the proposals of the learned potential PET-MAD. RPBE, BEEF-vdW and r²SCAN+rVV10 are single points on those, with all lengths scaled to each one's own lattice. The face is an ideal one, in a small cell with no other defect, and energies are electronic unless they say otherwise. The slab is Al36Rh36, 10.7 Å thick with its lowest 24 atoms held, in a cell of 0.76 nm² by 24.1 Å. Its k-mesh is 3×3 for structures and 4×4 shifted for energies, which are extrapolated from a Gaussian smearing of 0.2 eV, and have a dipole correction. The slab's runs have no spin, and each state was tested for a magnet from one start in rev-vdW-DF2. Against rev-vdW-DF2's, lengths are +1.1% in RPBE, +0.7% in BEEF-vdW, -0.5% in r²SCAN+rVV10. A depth is measured from the surface that a ball of radius 4 Å traces as it rolls over the film's nuclei. An atom is on the face where that is negative, shallow down to 2.15 Å, and deep from there to 4.3 Å.", "search": "PET-MAD relaxed 64 layers on the lone atom's sites, and DFT 4 of them. The layer is the lowest whose atoms all stay apart and on the face. The atom that goes under is PET-MAD's most weakly bound, among those whose removal moves no other by over 0.9 Å, if there are any. PET-MAD relaxed 480 starts of that atom, on the face and under it, and found 60 minima that leave the other atoms on their sites. DFT relaxed the lowest few of each zone, and also started in up to three shallow holes where PET-MAD has no minimum. A zone's state is the lowest that ended there. Any structure in which whole planes of the film had slid was set aside, even if lower, since these values are for the unfaulted film. PET-MAD then tried 96 bands between near minima, and 48 pushes of the atom. A top is the highest saddle that DFT converged on the lowest route that was found between two states, and was followed down on both sides. A route may begin at any site on the face whose depth is less than −0.8 Å, since moves along the face are taken to be easier. A lower state or route may exist, and a hop this near the face needn't have the bulk's barrier. Last, as a test, each buried state with a film atom over 0.6 Å off its clean site was shaken at random, by about 0.08 Å an atom, and relaxed again. One such shake can miss an unstable state.", "known_errors": ["Our check against measurements, mostly quoted ones, had only lone atoms in pure metals, with no halogen and only two on a lattice site. It added the interstitials' zero-point energies. For the deepest H's energy against the enthalpy of solution in the bulk, in 14 cases (H), rev-vdW-DF2 was off by a mean 0.11 eV (24% of their mean size), and by 21% in the changes between them, which met our mark. The first figure is 42% in RPBE, 52% in BEEF-vdW and 23% in r²SCAN+rVV10. For the face's state against the deepest, beside the enthalpy of segregation, in 15 cases (C, S, Si and H), rev-vdW-DF2 was off by a mean 0.29 eV (23% of their mean size), and by 56% in the changes between them, which missed our mark. The first figure is 25% in RPBE, 25% in BEEF-vdW and 30% in r²SCAN+rVV10. Those on a lattice site were off by 0.70 eV (50%) and 0.75 eV (79%), against measurements that we had marked beforehand as weak.", "For the barriers against measured ones, most of which are of diffusion in the bulk and were set beside the inner hop's, in 15 cases (C, H, N and O), rev-vdW-DF2 was off by a mean 0.24 eV (18% of their mean size), and by 34% in the changes between them, which missed our mark. The first figure is 17% in RPBE, 19% in BEEF-vdW and 19% in r²SCAN+rVV10.", "In random samples, the differences between a case's states and tops moved by a mean 0.01 eV (1% of their mean size) and at most 0.10 eV, in 174 cases, with two more k-points each way in rev-vdW-DF2. Lone atoms' formation energies then moved by a mean 0.01 eV (1% of their mean size) and at most 0.14 eV, in 171 cases. The Bader charges' grid wasn't tested.", "Our DFT code, a second code with its own datasets, differed on the energies between states and tops by a mean 0.02 eV (1% of their mean size) and at most 0.14 eV, in 122 cases, and in r²SCAN+rVV10 by a mean 0.02 eV (1% of their mean size) and at most 0.15 eV, in 122 cases. It didn't repeat the formation energies.", "On lattice sites, a larger slab moved those differences in rev-vdW-DF2 by a mean 0.11 eV (13% of their mean size) and at most 0.53 eV, in 18 cases, and the formation energies by a mean 0.09 eV (5% of their mean size) and at most 0.59 eV, in 20 cases.", "Between the atoms, a larger slab moved those differences in rev-vdW-DF2 by a mean 0.08 eV (4% of their mean size) and at most 0.37 eV, in 9 cases, and the formation energies by a mean 0.05 eV (4% of their mean size) and at most 0.20 eV, in 9 cases.", "With three times the starts, on the same potential, 1 of 119 states and 1 of 15 tops were new or over 0.05 eV lower."], "barriers": {"from the face to the deep state": "None is given, as the deep state fell when shaken."}, "doubts": ["Some of these results are doubtful; see the notes after them."], "notes_on_the_results": {"doubts": ["The layer has rebuilt the face, with one of the film's atoms 1.5 Å off its clean site. The film's sites are counted from that form, and other such forms may be lower.", "The state on the face isn't the lowest that was found. A structure with a further guest on another site lies 0.69 eV lower, in rev-vdW-DF2 on the structures' mesh, and such structures weren't sought for themselves.", "The deep state isn't the lowest that was found. A structure with one of the film's atoms moved by over 1.5 Å lies 1.81 eV lower, in rev-vdW-DF2 on the structures' mesh, and such structures weren't sought for themselves."]}, "run_times": ["rev-vdW-DF2 single points on a crystal at several volumes in VASP (2 atoms): 419 s on 16 vCPUs (AMD EPYC).", "RPBE single points on a crystal at several volumes in VASP (2 atoms): 27 s on 16 vCPUs (AMD EPYC).", "BEEF-vdW single points on a crystal at several volumes in VASP (2 atoms): 402 s on 16 vCPUs (AMD EPYC).", "r²SCAN+rVV10 single points on a crystal at several volumes in VASP (2 atoms): 111 s on 16 vCPUs (AMD EPYC).", "a search with the learned potential PET-MAD, 8 runs (72 to 80 atoms): 31 to 7,764 s each on 16 vCPUs (AMD EPYC, Intel Xeon).", "rev-vdW-DF2 relaxation of a slab in VASP, with the learned potential PET-MAD choosing the steps, 22 runs (72 to 80 atoms): 937 to 8,038 s each on 16 vCPUs (AMD EPYC, Intel Xeon).", "rev-vdW-DF2 single point on a slab in VASP, with Bader's charges by critic2, 6 runs (72 to 80 atoms): 408 to 1,072 s each on 16 vCPUs (AMD EPYC, Intel Xeon).", "RPBE, BEEF-vdW and r²SCAN+rVV10 single points on a slab in VASP, 4 runs (72 to 80 atoms): 3,312 to 4,895 s each on 16 vCPUs (AMD EPYC).", "rev-vdW-DF2 test for spin in VASP (72 atoms): 9,857 s on 16 vCPUs (AMD EPYC).", "rev-vdW-DF2 test for spin, force constants of a guest, and single point without it in VASP, 3 runs (80 atoms): 4,046 to 5,743 s each on 16 vCPUs (AMD EPYC).", "rev-vdW-DF2 search for a saddle in VASP, with the learned potential PET-MAD choosing the steps (80 atoms): 2,556 s on 16 vCPUs (AMD EPYC).", "rev-vdW-DF2 relaxations from a saddle's two sides in VASP, with the learned potential PET-MAD choosing the steps (80 atoms): 9,140 s on 16 vCPUs (AMD EPYC).", "rev-vdW-DF2 relaxation of a molecule, and its single points in four functionals, in VASP, 2 runs (2 atoms): 132 to 278 s each on 16 vCPUs (AMD EPYC, Intel Xeon)."]}